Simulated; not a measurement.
{"formula": "CsK2Hg2Br7", "space_group": "I4/mmm", "property": "Bader charges", "method": {"name": "r²SCAN+rVV10, with Bader's analysis of the density", "program": "our DFT code", "known_error": "In our tests on over 100 crystals, our DFT code's and VASP's mean charges of an element differed by 0.01 e in the median, and by about 0.3 e at most, in perchlorates, where our DFT code's match a calculation with all the electrons."}, "notes": ["Sites are numbered by element in the order of the structure's list, and are given only where an element's atoms differ by 0.05 e or more.", "A Bader charge is not an oxidation state: in a salt it's usually smaller, and in an alloy it also counts how the atoms share the space.", "Our own script averages the atoms' charges, and gives any maximum of the density on a bond between two like atoms of a non-metal or metalloid to those atoms.", "The values leave out spin–orbit coupling."], "caution": "The crystal's structure or ground state is in some doubt; see the notes after the results.", "values": {"mean_charges_e": {"Cs": 0.87, "K": 0.88, "Hg": 0.76, "Br": -0.59}, "charges_of_unlike_sites_e": {"Br1": -0.56, "Br2": -0.63, "Br3": -0.58}, "mean_basin_volumes_Å3": {"Cs": 39.0, "K": 24.2, "Hg": 20.3, "Br": 39.5}}, "structure": {"cell": {"a": 5.563, "c": 26.913}, "sites": [["Cs", "2a", 0, 0, 0], ["K", "4e", 0, 0, 0.176], ["Hg", "4e", 0, 0, 0.3952], ["Br", "2b", 0, 0, 0.5], ["Br", "4e", 0, 0, 0.2953], ["Br", "8g", 0, 0.5, 0.0999]], "relaxed_in": "r²SCAN+rVV10", "starting_structure": "a calculated one from the Alexandria database"}, "ground_state": {"method": "r²SCAN+rVV10", "program": "our DFT code", "energy_above_hull_meV_per_atom": 43, "magnetic_order": "none"}, "notes_on_the_results": {"notes": ["The basins leave out 3% of the cell, where the density is under 0.001 electrons per bohr³.", "The remaining notes are on the crystal's structure and ground state.", "The crystal's relaxation began in space group C2/m with 12 atoms in the primitive cell, and ended within 0.03 Å of the higher symmetry of space group I4/mmm.", "In r²SCAN+rVV10, a gap as narrow as this crystal's is often half the real one, or less."]}, "run_times": {"this_property": ["Our DFT code, r²SCAN+rVV10 single point with Bader charges (12 atoms, 120 k-points): 21 s on 16 vCPUs (Intel Xeon)."]}}